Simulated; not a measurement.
{"formula": "HfW2O8", "space_group": "P2_13", "property": "second-order optical susceptibility", "method": {"name": "r²SCAN perturbation theory to third order, for the electrons at low frequency with the ions held", "program": "The DFT code, with our own scripts for the figures over directions", "known_error": "In our tests on 17 crystals with gaps over 1.5 eV in r²SCAN, a main entry was typically 15% from the one measured with infrared light and at worst 3 times it, in NaNO₂, and small entries were far rougher."}, "notes": ["The response has local fields but no excitons, and keeps r²SCAN's own gap, which is about 4.4 eV on its k-mesh, though a mesh can miss the band edges.", "d is half of χ⁽²⁾, in Voigt's notation with x, y and z along a, b and c. Symmetry, and Kleinman's at low frequency, gives the entries that aren't listed, and all change sign in the inverted crystal.", "A powder's d is Kurtz and Perry's root mean square over orientations, which ignores phase matching. The largest d is a size, without its sign.", "Miller's ratio is the powder's d over the cube of the mean linear susceptibility.", "A direction in square brackets is a lattice vector's.", "The values leave out spin–orbit coupling.", "The remaining notes are on the crystal's structure and ground state.", "In a wide-gap oxide of Ti, V, Nb, Ta, Mo or W, the gap in r²SCAN is typically 0 to 15% below the measured edge of absorption, by our tests."], "values": {"powder_d_pm_per_V": 0.42, "largest_d_with_pump_and_harmonic_polarised_alike_pm_per_V": 0.58, "light_polarised_for_that_d": "along [111]", "d_pm_per_V": {"d14": -0.5}, "refractive_index": 1.819, "miller_ratio_pm_per_V": 0.034}, "structure": {"cell": {"a": 9.171}, "sites": [["Hf", "4a", 0.2515, 0.2515, 0.2515], ["W", "4a", 0.5913, 0.5913, 0.5913], ["W", "4a", 0.8509, 0.8509, 0.8509], ["O", "4a", 0.4834, 0.4834, 0.4834], ["O", "4a", 0.7418, 0.7418, 0.7418], ["O", "12b", 0.038, 0.8069, 0.8178], ["O", "12b", 0.0446, 0.3028, 0.188]], "relaxed_in": "r²SCAN", "starting_structure": "a calculated one from the Materials Project"}, "ground_state": {"method": "r²SCAN", "program": "dft", "energy_above_hull_meV_per_atom": 40, "magnetic_order": "none"}, "run_times": {"this_property": ["r²SCAN DFPT Raman tensors and χ⁽²⁾ with their ground state (44 atoms, 2×2×2 k-mesh, further k-points of its own for the field's response): 3.5 min on 16 vCPUs (AMD EPYC)."]}}